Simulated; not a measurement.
{"formula": "C18H10CuN4O4", "space_group": "P-1", "property": "magnetic ground state among collinear orders", "method": {"name": "r²SCAN+rVV10", "program": "dft", "known_error": "On insulators without a U in our tests, it told rightly whether a magnet has a net moment or is an antiferromagnet in 124 of 135, missed measured ordered moments by 0.4 μB on average, and gave an order to 9 of 22 that really have none. Its competing phases and elements may have used any of our builds. Put on one zero, their energies agreed within 0.13 meV per atom in nine of ten, but about one magnetic run in fifty ended in another state."}, "notes": ["The moments are spins alone, and a site's is that within a sphere whose radius is about 0.4 of its atom's shortest bond.", "A label such as O3 counts that element's sites, in the structure's order.", "r²SCAN binds monovalent Cu in oxides too weakly against divalent Cu and the metal, by about 0.1 eV for each Cu atom in our test against measurement. So it makes Cu₂O unstable against CuO and Cu, though the real one is stable.", "Without a U, the gap in r²SCAN+rVV10 of a compound with moments on an open d shell can be several times too narrow."], "caution": "Some of these results are doubtful; see the notes after them.", "structure": {"cell": {"a": 6.726, "b": 8.203, "c": 13.699, "alpha": 103.65, "beta": 95.37, "gamma": 93.64}, "sites": [["Cu", "2i", 0.0989, 0.5311, 0.4053], ["C", "2i", 0.0162, 0.5798, 0.8034], ["C", "2i", 0.0199, 0.1969, 0.4484], ["C", "2i", 0.0175, 0.0829, 0.5174], ["C", "2i", 0.0306, 0.7187, 0.9834], ["C", "2i", 0.0506, 0.8504, 0.1502], ["C", "2i", 0.1266, 0.0752, 0.8688], ["C", "2i", 0.1148, 0.6097, 0.9012], ["C", "2i", 0.1488, 0.2071, 0.0354], ["C", "2i", 0.169, 0.3492, 0.2151], ["C", "2i", 0.2567, 0.4128, 0.7361], ["C", "2i", 0.2518, 0.2416, 0.137], ["C", "2i", 0.2908, 0.5313, 0.9145], ["C", "2i", 0.3614, 0.4304, 0.8317], ["C", "2i", 0.3795, 0.7953, 0.406], ["C", "2i", 0.4295, 0.1721, 0.1622], ["C", "2i", 0.4242, 0.3259, 0.3346], ["C", "2i", 0.485, 0.7847, 0.7385], ["C", "2i", 0.4976, 0.043, 0.5477], ["O", "2i", 0.0197, 0.8547, 0.6435], ["O", "2i", 0.0721, 0.356, 0.4938], ["O", "2i", 0.32, 0.7094, 0.4671], ["O", "2i", 0.338, 0.7555, 0.3128], ["N", "2i", 0.0885, 0.4847, 0.7221], ["N", "2i", 0.1286, 0.7479, 0.0768], ["N", "2i", 0.2261, 0.1028, 0.9599], ["N", "2i", 0.2558, 0.3901, 0.3113], ["H", "2i", 0.0442, 0.1373, 0.5982], ["H", "2i", 0.1848, -0.0091, 0.8067], ["H", "2i", 0.1293, 0.8743, 0.2258], ["H", "2i", 0.3114, 0.3396, 0.6689], ["H", "2i", 0.3667, 0.5535, 0.9903], ["H", "2i", 0.3462, 0.8313, 0.7144], ["H", "2i", 0.4109, -0.009, 0.5979], ["H", "2i", 0.4961, 0.0867, 0.1036], ["H", "2i", 0.497, 0.3666, 0.8371], ["H", "2i", 0.4885, 0.36, 0.4131]], "relaxed_in": "r²SCAN+rVV10", "starting_structure": "a measured one from the Crystallography Open Database"}, "values": {"magnetic_order": "antiferromagnetic", "kind_of_order_is_decided_in_this_method": true, "net_moment_μB_per_formula_unit": 0.0, "site_moments_μB": {"Cu": [0.66, -0.66], "O3": [0.04, -0.04], "N1": [0.03, -0.03], "N4": [0.07, -0.07]}, "list_of_orders": [{"order": "spins opposed in all of the Cu–Cu pairs at 3.15 Å, none at 5.88 Å, all at 7.77 Å and none at 10.94 Å", "energy_meV_per_magnetic_atom": -5.0}, {"order": "spins opposed in all of the Cu–Cu pairs at 3.15 Å, none at 5.88 Å, all at 7.77 Å and all at 10.94 Å", "energy_meV_per_magnetic_atom": -5.0}, {"order": "spins opposed in all of the Cu–Cu pairs at 3.15 Å, none at 5.88 Å, none at 7.77 Å and all at 10.94 Å", "energy_meV_per_magnetic_atom": -4.9}, {"order": "spins opposed in all of the Cu–Cu pairs at 3.15 Å, none at 5.88 Å, none at 7.77 Å and none at 10.94 Å", "energy_meV_per_magnetic_atom": -4.9}, {"order": "the ground state's order (spins opposed in all of the Cu–Cu pairs at 3.15 Å, all at 5.88 Å, all at 7.77 Å and all at 10.94 Å)", "energy_meV_per_magnetic_atom": -4.9}, {"order": "parallel spins", "energy_meV_per_magnetic_atom": 0}]}, "ground_state": {"method": "r²SCAN+rVV10", "program": "dft", "energy_above_hull_meV_per_atom": 247}, "notes_on_the_results": {"notes": ["By their coarse meshes of k-points, the list's energies can be several meV off.", "The crystal's relaxation moved far from the starting structure.", "Spins are opposed in all of the Cu–Cu pairs at 3.16 Å. The spins form alternating (0 1 −2) layers, 2.6 to 3.3 Å apart.", "This is the lowest state found from 17 collinear starts. The list's distances and energies, per Cu, are from rougher runs with fewer k-points, on the structure relaxed from parallel spins. With the two compared states relaxed and with the full k-points, this state lies 5.3 meV per Cu below parallel spins. The order that is lowest in the list has no final run to set against this one, so the pattern of the opposed spins is in doubt. The list leaves out further states, from −4.9 up."]}}